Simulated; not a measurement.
{"formula": "Na2PbPuCl8", "space_group": "P2/m", "property": "refractive index and optical absorption", "method": {"name": "r²SCAN+rVV10 by independent particles, moved to HSE06's gap, without excitons, local fields, phonons or spin–orbit coupling", "program": "dft", "known_error": "We have no test on magnets, and in our tests on 54 other crystals with direct gaps over 1.2 eV, it missed the refractive index measured below the gap by 3% on average."}, "notes": ["Spin–orbit coupling, which is left out, splits a partly filled f shell, and may change the gap and this spectrum markedly.", "The onsets share the error of HSE06's gap. We have no test on such magnets, and in our tests on four magnetic dioxides of actinides HSE06 missed the measured gap by 0.3 eV on average.", "Coordinates of k are in the reciprocal axes of the conventional cell.", "The remaining notes are on the crystal's structure and ground state.", "A partly filled 5f shell has several states in r²SCAN, and a calculation can end in one that is up to 0.1 eV per atom above the lowest, with another gap and another ranking of the magnetic orders.", "r²SCAN puts the filled 5f levels of plutonium too high and the empty ones too low, so the real gap may be much wider than r²SCAN's, as it was by 1.5 to 2 eV in our tests of three dioxides.", "The ground state's two gaps alone don't show whether spin–orbit coupling has inverted the bands.", "r²SCAN+rVV10 can choose the wrong magnetic order, or give one to a crystal that really has none."], "caution": "Some of these results are doubtful; see the notes after them.", "structure": {"cell": {"a": 6.312, "b": 8.443, "c": 6.357, "beta": 91.87}, "sites": [["Na", "2i", 0, 0.2418, 0], ["Pb", "1g", 0.5, 0, 0.5], ["Pu", "1h", 0.5, 0.5, 0.5], ["Cl", "2m", 0.2395, 0, 0.143], ["Cl", "2n", 0.2468, 0.5, 0.17], ["Cl", "4o", 0.261, 0.2769, 0.6507]], "relaxed_in": "r²SCAN+rVV10", "starting_structure": "a calculated one from the Alexandria database"}, "values": {"refractive_index_at_long_wavelengths": 1.88, "electronic_permittivity": 3.54, "refractive_index_at_589_nm": 1.89, "refractive_index_at_589_nm_by_polarisation": {"along b": 1.83, "at 26° from c": 1.86, "at 27° from a": 1.98}, "birefringence_at_long_wavelengths": 0.113, "birefringence_at_589_nm": 0.156, "abbe_number": null, "onset_of_direct_absorption_at_1_per_μm_eV": 1.49, "onset_above_band_gap_eV": 0.31, "onset_of_direct_absorption_at_10_per_μm_eV": 4.35, "direct_absorption_at_589_nm_per_μm": 1.4, "efficiency_of_an_ideal_solar_cell_0.5_μm_thick_by_direct_absorption_percent": 21.6}, "ground_state": {"method": "r²SCAN+rVV10", "program": "dft", "energy_above_hull_meV_per_atom": 51, "magnetic_order": "ferromagnetic", "kind_of_order_is_decided_in_this_method": false}, "notes_on_the_results": {"notes": ["Every transition is moved up by 0.85 eV, which makes the least direct gap 1.20 eV, as in HSE06. The band gap in HSE06 is 1.17 eV, and without phonons nothing is absorbed between the two.", "The transition across r²SCAN+rVV10's least direct gap, at the zone-boundary point k = (0, 0.5, 0.5), is forbidden or nearly so: its Kane energy 2|p|²/m is under 0.01 eV. No transition at that point up to 3.0 eV higher has a mean Kane energy of 1 eV.", "Some polarisation reaches 1 per μm at 1.47 eV, and at 1.91 eV all of them do, a spread of 0.44 eV. The first polarisation lies along b and the last nearly perpendicular to the bc plane, 90° apart.", "Up to 8 eV, the mean ε₂, smoothed by 0.1 eV, has 6 peaks, of which the lowest in energy and the most prominent are 0.64 at 1.6 eV, 1.9 at 5.3 eV, 4.8 at 6.4 eV and 4.0 at 7.3 eV.", "Light of 589 nm lies above the direct gap, so the index there is the real part of a complex one, which we haven't tested and which can change fast with the wavelength. The mean index rises by 0.0344 from 656 to 486 nm, for an Abbe number of 26.0, which doesn't count, since the crystal absorbs at or near those wavelengths.", "Sunlight (AM1.5G) offers 41.3 mA/cm² above the band gap of 1.17 eV, of which a film 500 nm thick on a mirror, with no reflection at its front, absorbs 27.0. With only the radiative loss of a perfect absorber with that gap, a film's efficiency would be 21.6%. That is as uncertain as the absorption near the edge.", "The shift exceeds the gap that it corrects, so the strength of the absorption near the edge is uncertain. Where that absorption is strong, the index is uncertain too, even at long wavelengths. In a magnet one shift for all transitions is crude, and those within an ion's own shell, which colour many such crystals, are missing. With Pb and Pu, spin–orbit coupling could lower the edge by anything from almost nothing to about 1.2 eV, and no value from this spectrum is corrected for that. If p, d or f levels of Pb and Pu form a band edge, spin–orbit coupling mixes them, which can brighten a weak or forbidden transition, though not one that parity forbids, and can shrink the spread between polarisations. r²SCAN+rVV10 misplaces the f levels of Pu, so the transitions from or to them are unreliable.", "The remaining notes are on the crystal's structure and ground state.", "The ground state's moments on plutonium are the spins alone, without the orbital moments that spin–orbit coupling brings. The real moments on plutonium, and their order, may be quite different, or they may vanish.", "The magnetic order is undecided, since the lowest states are too close to rank with confidence."]}, "run_times": {"this_property": ["HSE06 single point with band energies, 2 runs (12 atoms, 24 k-points, bands at 5 k-points, spin-polarised): 6.0 to 22 min each on 16 vCPUs (Intel Xeon).", "PBEsol+U single point, 2 runs (12 atoms, 8 k-points, spin-polarised): 26 s to 2.9 min each on 4 vCPUs (Intel Xeon).", "PBEsol+U search for the lowest filling of the orbitals (12 atoms, 8 k-points, spin-polarised, light settings): 4.0 min on 4 vCPUs (Intel Xeon).", "r²SCAN+rVV10 single point with independent-particle optics, 2 runs (12 atoms, 120 k-points, spin-polarised): 69 s (1 k-point for the optics, 28 empty bands) and 3.5 min (73 empty bands, k·p interpolation between the k-points) on 16 vCPUs.", "Together these used 9.1 vCPU-hours."]}}